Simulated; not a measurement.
{"formula": "FeRuTe4", "space_group": "P2/m", "property": "large polarons", "method": {"name": "r²SCAN, by Fröhlich's model and Feynman's solution of it, from the band masses, the Born charges and the vibrations at Γ", "program": "dft", "known_error": "In our tests on six simple semiconductors and halides, the electrons' coupling lay within 20% of the value that follows from measurements in five (listed by Devreese, arXiv:cond-mat/0004497) and was half of it in CuCl (whose measured phonon we took from memory), and holes, edges of d or f bands and compounds of Pb, Bi or Po weren't tested."}, "notes": ["Spin–orbit coupling is left out. Where an edge is made of the levels of Te, other than s levels, it can change that carrier's mass severalfold, and the other values change with the mass.", "Masses are in electron masses, at the polar phonons' energy from each band edge, and α is the Fröhlich coupling. The model leaves out short-range forces, which can trap a carrier whatever its α.", "Here k is in the reciprocal vectors of the cell that is given."], "caution": "Some of these results are doubtful; see the notes after them.", "structure": {"cell": {"a": 5.299, "b": 3.96, "c": 6.347, "beta": 90.15}, "sites": [["Fe", "1a", 0, 0, 0], ["Ru", "1h", 0.5, 0.5, 0.5], ["Te", "2m", 0.2161, 0, 0.3603], ["Te", "2n", 0.2732, 0.5, 0.8695]], "relaxed_in": "r²SCAN", "starting_structure": "a calculated one from the Open Quantum Materials Database"}, "values": {"electron_frohlich_coupling": 0.32, "electron_polaron_binding_meV": 10, "electron_polaron_mass_m_e": 1.3, "hole_frohlich_coupling": 0.183, "hole_polaron_binding_meV": 5.8, "hole_polaron_mass_m_e": 0.43, "mean_longitudinal_polar_phonon_meV": 31}, "ground_state": {"method": "r²SCAN", "program": "dft", "energy_above_hull_meV_per_atom": 20, "magnetic_order": "none"}, "notes_on_the_results": {"notes": ["ε∞ is 19.25 and ε₀ is 25.9, and 1/ε∞ − 1/ε₀, as a mean over directions, is 0.0131. The longitudinal polar modes that screen most lie between 25 and 36 meV.", "Electrons, at the zone-boundary point k = (0, 0.5, 0.5): the conductivity mass is 1.2, and α uses ⟨√m⟩² = 1.4. Summed over the polar modes, α is 0.32, and with a mean phonon of 32 meV the length √(ħ/2mω) is 9.3 Å. The polaron is bound by 10.1 meV, and its mass is 1.3. With the band's anisotropy, the coupling is taken to add to the polaron's mass as α = 0.38 would in a round band. By direction and band, the masses run from about 0.67 to 3.4 or more, so one mass stands for them only roughly.", "Holes, at a point near k = (0.33, 0, −0.02): the conductivity mass is 0.42, and α uses ⟨√m⟩² = 0.44. Summed over the polar modes, α is 0.18, and with a mean phonon of 31 meV the length √(ħ/2mω) is 16.6 Å. The polaron is bound by 5.8 meV, and its mass is 0.43.", "With so narrow a calculated gap, ε∞ and a light band's mass can be far off, and the polarons' values with them.", "The remaining notes are on the crystal's structure and ground state.", "In r²SCAN, a gap as narrow as this crystal's is often half the real one, or less."]}, "run_times": {"this_property": ["r²SCAN DFPT Γ-point phonons, permittivity and Born charges with their ground state (6 atoms, 160 k-points, 936-point k-mesh for the density and further k-points of its own for the field's response): 2.6 min on 16 vCPUs (Intel Xeon).", "r²SCAN single point with band energies, 3 runs (6 atoms, 160 k-points): from 12 s (bands at 31 k-points) to 22 s (bands at 196 k-points) on 4 vCPUs (Intel Xeon), summing to 51 s.", "Together these used 45 vCPU-minutes."]}}